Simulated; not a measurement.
{"formula": "KGe2V3O9", "space_group": "P6_3/mmc", "property": "altermagnetism and spin splitting", "method": {"name": "r²SCAN+U (U = 1 eV on V)", "program": "dft", "known_error": "Its classing of a given order agreed with a second analysis for all 137 antiferromagnets in our tests, so it is as sure as the calculated order and structure."}, "notes": ["The remaining notes are on the crystal's structure and ground state.", "In our tests on oxides, the gap in r²SCAN with a U missed measured ones by 0.5 eV on average, and was about as often too wide as too narrow.", "r²SCAN+U can choose the wrong magnetic order, or give one to a crystal that really has none."], "caution": "The crystal's structure or ground state is in some doubt; see the notes after the results.", "structure": {"cell": {"a": 5.883, "c": 13.661}, "sites": [["K", "2c", "1/3", "2/3", 0.25], ["Ge", "4e", 0, 0, 0.1225], ["V", "6g", 0.5, 0, 0], ["O", "2b", 0, 0, 0.25], ["O", "4f", "1/3", "2/3", 0.5683], ["O", "12k", 0.1656, 0.3312, 0.0855]], "relaxed_in": "r²SCAN+U (U = 1 eV on V)", "starting_structure": "a calculated one from the Materials Project"}, "values": {"is_altermagnet": false, "largest_spin_moment_within_a_sphere_μB": 1.49, "best_other_order_less_best_altermagnet_meV_per_magnetic_atom": -3.0}, "ground_state": {"method": "r²SCAN+U", "program": "dft", "energy_above_hull_meV_per_atom": 0, "magnetic_order": "antiferromagnetic"}, "notes_on_the_results": {"notes": ["In the calculated order, spins are opposed in 1/3 of the V–V pairs at 2.94 Å. The real crystal's pattern can be another.", "It isn't an altermagnet, since a translation takes one spin's atoms to the other's, which makes the two spins' bands the same at every k-point. Of the orders that were searched, the best altermagnet lies 3 meV per V higher. That compares the best order of each sort on the structure and k-points of the search's rougher runs, and so leaves out what each gains by relaxing.", "The remaining notes are on the crystal's structure and ground state.", "In its magnetic order, a distortion shifts atoms by up to 0.05 Å, which is averaged out in the structure that is given."]}}